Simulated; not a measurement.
{"title": "On LiF(100), one Li atom takes 1 NMe₃", "sort": "ligand addition", "process": "A model of a step in thermal atomic layer etching. Materials and reagents are varied systematically, so this pair needn't be a known or workable etch.", "surface": "LiF(100). The reacting atom is one of the top Li atoms, chosen for its low coordination. It starts with 5 F as neighbours, of which no F is terminal.", "notation": "Each energy is that of its equation's right side less the left, so it's negative where energy is released. What isn't in square brackets is a gas. NMe₃ is trimethylamine.", "series": [{"series": "On fluorides and fluorinated surfaces, a metal atom takes 1 NMe₃", "what_changes": "the surface", "here": "LiF(100)"}, {"series": "On LiF(100), one Li atom takes 1 of a neutral base", "what_changes": "the ligand", "here": "NMe₃"}, {"series": "On LiF(100), one Li atom takes one NMe₃ after another", "what_changes": "their number", "here": 1}], "method": {"slab": "The slab was cut from the crystal, at r²SCAN+rVV10's lattice, as a stoichiometric and nonpolar one whose ending the learned potential PET-MAD chose. Both its sides were relaxed in r²SCAN+rVV10 before its lowest atoms were held. For this record DFT relaxed all but the 60 held atoms of the slab's 150 (Li₇₅F₇₅), in a periodic cell of 11.58 by 11.58 Å at 118° (1.18 nm²) that is 27.5 Å high.", "dft": "Plane-wave PAW DFT in our DFT code, with a cutoff of 570 eV (around which the plane waves fade out), the Γ point alone, Gaussian smearing of 0.02 eV and a dipole correction. Each gas is one molecule in a box, at the same cutoff. Structures were converged on r²SCAN+rVV10's own forces, to 0.03 eV/Å unless a doubt says otherwise, by our optimiser, in which a learned potential only chooses the next point. Each energy is then a single point with a search for lower electronic states, magnetic ones included. The values in HSE06-D3(BJ), rev-vdW-DF2, RPBE and ωB97M-V are such single points on r²SCAN+rVV10's structures, and not those methods' own minima or saddles. RPBE has no dispersion term, so can put a state that dispersion binds, as it does a large adsorbed molecule, far too high.", "search": "Each changed surface was searched with the potential PET-MAD-S 1.6, learned from r²SCAN without spin, with D3(BJ) added, in 144 to 480 relaxations from random starts, short hot dynamics, ligands placed anew and hops of anions. Only forms in which every ligand is whole and bonded to the reacting atom, and no other metal atom has moved by over 1.6 Å, were counted. Those counts include a deeper search, from new starts and with more moves of anions, for the surface without its Li atom and 1 F. The vacancy was also searched without the limit on moves, which gained 0.1 eV at most. Molecules' shapes and spins were searched with the learned potential OrbMol-v2. DFT relaxed the lowest one or few of each, and its own lowest is given. A lower form may exist.", "crystal": "The bulk crystal is LiF in the space group Fm-3m, relaxed in r²SCAN+rVV10, with a 9×9×9 mesh of k-points."}, "known_errors": ["This sort of step hasn't been checked against measurements on surfaces.", "A search with twice the effort and another seed led DFT to a form of one of the changed surfaces over 0.1 eV lower in 11 of 46 repeated cases (by up to 1.33 eV). Those repeats were made without any deeper search. On halides, slabs with 1.5 to 2.1 times the atoms changed 12 cases' energies by 0.076 eV on average (2.1% of their mean size), and by at most 0.22. VASP, on the same structures and where it found the same total moments, changed 26 cases' energies by 0.035 eV on average (1.3% of their mean size), and by at most 0.18. A finer k-mesh changed 24 cases' energies by 0.007 eV on average (0.2% of their mean size), and by at most 0.08.", "With two or more ligands on the atom, one search alone can miss a far lower form. ", "Molecules and crystals passed our check of the changes between like cases, against measured or tabulated enthalpies, which include the vibrations that these energies lack. r²SCAN+rVV10's mean errors, with their shares of the enthalpies' mean size, were 0.17 eV (5%) for 19 sublimations of halides, 0.10 eV (9%) for 13 gaseous dimers and adducts, 0.31 eV (33%) for 9 gas reactions that each exchange two to four F for Cl (half of it from InF₃ alone) and 0.33 eV (35%) for 4 reactions that form gaseous acetylacetonates. In the first two groups its values mostly lie above the enthalpies. On r²SCAN+rVV10's structures the four shares were 4, 8, 50 and 52% in HSE06-D3(BJ); 11, 10, 39 and 46% in rev-vdW-DF2; 43, 42, 41 and 53% in RPBE; 4, 5, 35 and 24% in ωB97M-V.", "Energies are electronic ones, extrapolated to no smearing, with no zero-point, thermal or entropy terms and no spin–orbit coupling. They hold for this slab and coverage, and the slab's size wasn't varied for this case.", "These are differences between minima. No barrier was calculated, nor any decomposition of the ligands, and each gas is the one written molecule, though some would condense or form larger ones."], "values": [{"quantity": "energy to take up the last ligand", "definition": "[the starting surface] + NMe₃ → [the surface with 1 NMe₃ on its Li atom]", "eV": {"r²SCAN+rVV10": -0.58, "HSE06-D3(BJ)": -0.69, "rev-vdW-DF2": -0.48, "RPBE": 0.11, "ωB97M-V": -0.58}, "agreement": "The 4 methods with dispersion agree on the sign, and span 0.21 eV, or 36% of r²SCAN+rVV10's value. RPBE, without dispersion, has the opposite sign to r²SCAN+rVV10."}, {"quantity": "energy for the atom to leave with its ligands", "definition": "[the surface with 1 NMe₃ on its Li atom] → [the surface without its Li atom and 1 F] + LiF(NMe₃)", "eV": {"r²SCAN+rVV10": 3.87, "HSE06-D3(BJ)": 4.01, "rev-vdW-DF2": 3.44, "RPBE": 2.44, "ωB97M-V": 3.76}, "agreement": "The 4 methods with dispersion agree on the sign, and span 0.57 eV, or 15% of r²SCAN+rVV10's value. RPBE, without dispersion, has the same sign as r²SCAN+rVV10."}, {"quantity": "energy for the atom to leave as its plain halide", "definition": "[the starting surface] → [the surface without its Li atom and 1 F] + LiF", "eV": {"r²SCAN+rVV10": 4.18, "HSE06-D3(BJ)": 4.22, "rev-vdW-DF2": 3.79, "RPBE": 3.25, "ωB97M-V": 4.07}, "agreement": "The 4 methods with dispersion agree on the sign, and span 0.43 eV, or 10% of r²SCAN+rVV10's value. RPBE, without dispersion, has the same sign as r²SCAN+rVV10."}, {"quantity": "energy of the whole removal from this site", "definition": "[the starting surface] + NMe₃ → [the surface without its Li atom and 1 F] + LiF(NMe₃)", "eV": {"r²SCAN+rVV10": 3.29, "HSE06-D3(BJ)": 3.32, "rev-vdW-DF2": 2.97, "RPBE": 2.55, "ωB97M-V": 3.19}, "agreement": "The 4 methods with dispersion agree on the sign, and span 0.35 eV, or 11% of r²SCAN+rVV10's value. RPBE, without dispersion, has the same sign as r²SCAN+rVV10."}, {"quantity": "energy of the whole removal from the bulk crystal", "definition": "[one Li atom's share of the bulk crystal] + NMe₃ → LiF(NMe₃)", "eV": {"r²SCAN+rVV10": 2.13, "HSE06-D3(BJ)": 2.22, "rev-vdW-DF2": 1.91, "RPBE": 1.63, "ωB97M-V": 2.05}, "agreement": "The 4 methods with dispersion agree on the sign, and span 0.31 eV, or 15% of r²SCAN+rVV10's value. RPBE, without dispersion, has the same sign as r²SCAN+rVV10."}], "states": {"about": "All of these are r²SCAN+rVV10's, unless a key names another method. An atom's number is its place in the cell, and a bonded neighbour is any atom within about 1.3 times the sum of the covalent radii. A slab's gap and edges are those of the whole thin slab at its k-points, surface states and underside included, so they aren't the material's own. Where a molecule has no bound empty level, its LUMO is a state of its box. The dipole is the whole cell's, and is positive where its positive end is on top. Numbers differ from state to state. Positions are those of the reacting atom, its ligands and their bonded neighbours, or of the atoms around a vacancy, with the vacuum along +z.", "each": [{"state": "the starting surface", "formula": "Li₇₅F₇₅", "bonded_neighbours_Å": {"Li52": "F110 1.95, F129 1.99, F124 1.99, F122 1.99, F123 1.99"}, "bonds_that_tie_it_to_the_surface_Å": {"Li52": [1.95, 1.99, 1.99, 1.99, 1.99]}, "bader_charges_e": {"Li52": 0.92}, "gap_eV": {"r²SCAN+rVV10": 7.77, "HSE06-D3(BJ)": 8.75}, "band_edges_from_the_vacuum_eV": {"r²SCAN+rVV10": {"highest_filled": -8.18, "lowest_empty": -0.41}, "HSE06-D3(BJ)": {"highest_filled": -9.27, "lowest_empty": -0.53}}, "dipole_e_Å": -0.02, "positions_Å": "Li52 5.80 5.79 13.93; F110 5.79 5.79 11.98; F122 6.81 7.50 13.99; F123 4.77 4.09 13.99; F124 7.50 4.77 13.99; F129 4.09 6.81 13.99"}, {"state": "the surface with 1 NMe₃ on its Li atom", "formula": "Li₇₅C₃H₉NF₇₅", "bonded_neighbours_Å": {"Li52": "F129 2.02, F122 2.02, F124 2.03, F123 2.03, F110 2.20, N151 2.23"}, "bonds_that_tie_it_to_the_surface_Å": {"Li52": [2.02, 2.02, 2.03, 2.03, 2.2]}, "ligands'_bonds_to_metal_atoms_Å": ["NMe₃: N151–Li52 2.23"], "rise_from_its_starting_place_Å": 0.26, "bader_charges_e": {"Li52": 0.91, "N151": -1.05, "sum over the ligands": 0.0}, "gap_eV": {"r²SCAN+rVV10": 5.27, "HSE06-D3(BJ)": 5.84}, "band_edges_from_the_vacuum_eV": {"r²SCAN+rVV10": {"highest_filled": -5.69, "lowest_empty": -0.42}, "HSE06-D3(BJ)": {"highest_filled": -6.41, "lowest_empty": -0.58}}, "dipole_e_Å": 0.21, "positions_Å": "Li52 5.79 5.81 14.19; F110 5.79 5.79 11.98; F122 6.84 7.52 13.98; F123 4.76 4.07 13.99; F124 7.51 4.76 13.99; F129 4.06 6.82 13.98; N151 5.74 5.98 16.41; C152 4.74 5.06 16.93; C153 5.40 7.35 16.78; C154 7.06 5.64 16.93; H155 3.76 5.32 16.53; H156 4.69 5.10 18.03; H157 4.98 4.04 16.62; H158 5.36 7.48 17.87; H159 6.14 8.03 16.37; H160 4.42 7.60 16.37; H161 7.33 4.64 16.62; H162 7.80 6.34 16.53; H163 7.09 5.70 18.03"}, {"state": "NMe₃", "formula": "C₃H₉N", "bader_charges_e": {"N1": -1.03}}, {"state": "the surface without its Li atom and 1 F", "formula": "Li₇₄F₇₄", "other_starts_relaxed_by_dft_lie_higher_by_eV": [0.29, 0.37], "bonded_neighbours_Å": {"F109": "Li59 1.89, Li22 1.92, Li50 1.93, Li53 1.93, Li51 1.97", "F123": "Li46 1.85, Li73 1.90, Li52 1.90, Li51 1.93", "F121": "Li57 1.85, Li74 1.89, Li73 1.93, Li50 1.95", "F122": "Li61 1.85, Li55 1.89, Li52 1.93, Li53 1.96", "Li59": "F92 1.85, F109 1.89, F112 1.97, F111 1.97, F113 2.01", "Li57": "F130 1.83, F121 1.85, F111 1.93, F126 1.95", "Li61": "F129 1.83, F122 1.85, F112 1.93, F127 1.94", "Li60": "F132 1.81, F127 1.90, F126 1.90, F113 1.91"}, "gap_eV": {"r²SCAN+rVV10": 7.39, "HSE06-D3(BJ)": 8.46}, "dipole_e_Å": -0.04, "positions_Å": "Li57 5.30 8.70 13.92; Li59 4.14 6.78 11.80; Li60 2.19 7.95 13.91; Li61 3.00 4.86 13.92; F109 5.76 5.81 11.91; F121 6.83 7.66 14.01; F122 4.63 3.99 14.01; F123 7.63 4.69 14.00"}, {"state": "LiF(NMe₃)", "formula": "LiC₃H₉NF", "bonded_neighbours_Å": {"Li1": "F2 1.61, N3 2.03"}, "bader_charges_e": {"Li1": 0.91, "F2": -0.91, "N3": -1.1}, "homo_lumo_gap_eV": {"r²SCAN+rVV10": 5.46, "HSE06-D3(BJ)": 6.21}, "positions_Å": "Li1 9.23 7.31 6.88; F2 10.63 8.02 6.54; N3 8.45 7.78 8.69; C4 9.61 7.40 9.51; C5 8.44 9.24 8.53; C6 7.21 7.33 9.33; H7 10.52 7.71 8.99; H8 9.63 6.32 9.64; H9 9.57 7.87 10.50; H10 9.36 9.54 8.02; H11 8.38 9.75 9.51; H12 7.58 9.54 7.93; H13 6.36 7.61 8.71; H14 7.08 7.78 10.32; H15 7.23 6.25 9.44"}, {"state": "LiF", "formula": "LiF", "bonded_neighbours_Å": {"Li1": "F2 1.57"}, "bader_charges_e": {"Li1": 0.93, "F2": -0.93}}]}, "run_times": ["r²SCAN+rVV10 relaxation in our DFT code, with the learned potential PET-MAD choosing the steps, 8 runs (148 to 163 atoms): 31 to 86 s each on 16 vCPUs (AMD EPYC, Intel Xeon).", "r²SCAN+rVV10 single point in our DFT code, with a search for lower electronic states, 8 runs (148 to 163 atoms): 37 to 153 s each on 16 vCPUs (AMD EPYC, Intel Xeon).", "search for low forms with the learned potential PET-MAD and D3(BJ), 5 runs (148 to 163 atoms): 1,170 to 4,570 s each on 16 vCPUs (AMD EPYC, Intel Xeon).", "search for low forms with the learned potential PET-MAD and D3(BJ) (150 atoms): 2,398 s on 32 vCPUs (AMD EPYC).", "rev-vdW-DF2 single point in our DFT code, with a search for lower electronic states, 4 runs (148 to 163 atoms): 28 to 86 s each on 16 vCPUs (AMD EPYC, AMD EPYC 9755).", "RPBE single point in our DFT code, with a search for lower electronic states, 4 runs (148 to 163 atoms): 17 to 105 s each on 16 vCPUs (AMD EPYC, Intel Xeon).", "HSE06-D3(BJ) single point in our DFT code, with a search for lower electronic states, 3 runs (148 to 150 atoms): 11 to 21 s each on one H200.", "ωB97M-V single point in our DFT code, with a search for lower electronic states, 3 runs (148 to 150 atoms): 18 to 25 s each on one H200.", "HSE06-D3(BJ) single point in our DFT code, with a search for lower electronic states (163 atoms): 14 s on one H100.", "ωB97M-V single point in our DFT code, with a search for lower electronic states (163 atoms): 25 s on one H100.", "search for a molecule's low forms with the learned potential OrbMol-v2, 3 runs (2 to 15 atoms): 13 to 48 s each on 8 vCPUs (AMD EPYC).", "r²SCAN+rVV10 relaxation of a molecule in our DFT code, with the learned potential OrbMol-v2 choosing the steps, 3 runs (2 to 15 atoms): 14 to 39 s each on 16 vCPUs (AMD EPYC).", "r²SCAN+rVV10 single point of a molecule in our DFT code, with a search for lower electronic states, 3 runs (2 to 15 atoms): 37 to 64 s each on 8 vCPUs (AMD EPYC, AMD EPYC 9755).", "rev-vdW-DF2 single point of a molecule in our DFT code, with a search for lower electronic states, 3 runs (2 to 15 atoms): 20 to 47 s each on 8 vCPUs (AMD EPYC, AMD EPYC 9755).", "RPBE single point of a molecule in our DFT code, with a search for lower electronic states, 3 runs (2 to 15 atoms): 9 to 52 s each on 8 vCPUs (AMD EPYC, Intel Xeon).", "HSE06-D3(BJ) single point of a molecule in our DFT code, with a search for lower electronic states, 2 runs (2 to 13 atoms): 18 to 30 s each on 8 vCPUs (AMD EPYC).", "ωB97M-V single point of a molecule in our DFT code, with a search for lower electronic states, 2 runs (2 to 13 atoms): 49 to 89 s each on 8 vCPUs (AMD EPYC).", "HSE06-D3(BJ) single point of a molecule in our DFT code, with a search for lower electronic states (15 atoms): 11 s on one H100.", "ωB97M-V single point of a molecule in our DFT code, with a search for lower electronic states (15 atoms): 17 s on one H100.", "r²SCAN+rVV10 single point of the bulk crystal in our DFT code, with a search for lower electronic states (2 atoms): 3 s on 16 vCPUs (AMD EPYC).", "rev-vdW-DF2 single point of the bulk crystal in our DFT code, with a search for lower electronic states (2 atoms): 4 s on 16 vCPUs (AMD EPYC).", "RPBE single point of the bulk crystal in our DFT code, with a search for lower electronic states (2 atoms): 3 s on 16 vCPUs (AMD EPYC).", "HSE06-D3(BJ) single point of the bulk crystal in our DFT code, with a search for lower electronic states (2 atoms): 16 s on 16 vCPUs (AMD EPYC).", "ωB97M-V single point of the bulk crystal in our DFT code, with a search for lower electronic states (2 atoms): 17 s on one H200."]}